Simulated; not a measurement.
{"material": "CuZn(110) on SiC(110) (zinc blende structure)", "family": "metal films on covalent crystals", "design": {"metal": "CuZn(110)", "substrate": "SiC(110)"}, "interface": "CuZn(110) on SiC(110) (zinc blende structure)", "metal_structure": "caesium chloride", "model": "A clean film on a clean face, at 0 K. It is strained to a common cell with at least six of its atoms to a layer, and never to a smaller one or a multiple of that, even where the two lattices match, so it usually meets the face at many different sites. The work of adhesion is the work to part them, or twice the metal's surface energy if that is less. The contact angle follows from it by the Young–Dupré equation.", "method": "r²SCAN+rVV10 with PAW at 450 eV, in the DFT code. The learned potential PET-MAD searched for the face's reconstruction and the film's placing, and DFT relaxed the lowest that it found, with the ceramic's lower half held and the film's outer layers rigid. There is no dipole correction. Each material's crystal and surface energy, and an insulator's band edges, were calculated once beforehand, and aren't among this design's timed runs.", "check_against_measurements": {"summary": "This method failed its check. The work of adhesion was compared with published wetting, mostly read at second hand. Nearly all is of liquid drops, whose works were divided by 0.78, the median ratio of the liquids' measured tensions to the calculated surface energies. On 27 pairs, changes were 0.65 J/m² off, where 0.45 was allowed and predicting none gives 0.61, and the values were 0.7 J/m² too high on average, perhaps because the measured faces were oxidised. Changes of metal on one crystal were 0.44 off, against 0.70, and changes of crystal 0.92, against 0.36. The angle was not scored, and the height and the barrier are unchecked. Only six of the listed crystals were compared, and no film of Sb, Bi or a compound.", "properties": {}}, "warnings": ["A barrier below about 1 eV may be no barrier at all, since r²SCAN's Fermi level stops near its own conduction edge, which lies up to 0.8 eV below HSE06's.", "The film is perfectly ordered, and none of its elements is let gather at a face. Its contact angle is only formal."], "work_of_adhesion_J_per_m2": 2.41, "work_to_part_J_per_m2": 2.41, "work_to_part_before_sides_relax_J_per_m2": 3.36, "work_to_part_by_PET_MAD_J_per_m2": 2.03, "given_back_as_sides_relax_J_per_m2": {"film": 0.35, "ceramic": 0.59}, "contact_angle_degrees": 60, "metal_surface_energy_J_per_m2": 1.61, "ceramic_surface_energy_mean_of_both_faces_J_per_m2": 3.4, "first_layer_above_highest_ceramic_atom_angstrom": 1.94, "first_layer_to_nearest_ceramic_atom": {"Cu–C": {"least_angstrom": 2.04, "mean_angstrom": 2.49, "film_atoms": 8, "film_atoms_near_the_least": 5, "near_means_within_angstrom": 0.35}, "Cu–Si": {"least_angstrom": 2.35, "mean_angstrom": 2.52, "film_atoms": 8, "film_atoms_near_the_least": 6, "near_means_within_angstrom": 0.35}, "Zn–C": {"least_angstrom": 2.04, "mean_angstrom": 2.51, "film_atoms": 8, "film_atoms_near_the_least": 4, "near_means_within_angstrom": 0.35}, "Zn–Si": {"least_angstrom": 2.38, "mean_angstrom": 2.61, "film_atoms": 8, "film_atoms_near_the_least": 7, "near_means_within_angstrom": 0.35}}, "in_the_top_angstrom_of_a_cell_of_the_bare_face": "1 C and 1 Si", "area_angstrom2": 93.7, "film_principal_strains": [0.0383, -0.0553], "angle_as_laid_between_film_shortest_in_plane_bond_and_face_shortest_repeat_degrees": 25.2, "k_mesh": [3, 3, 1], "electron_barrier_with_HSE06_edges_eV": 0.67, "ceramic_HSE06_gap_on_its_mesh_eV": 2.22, "barrier_range_over_the_middle_atoms_eV": 0.21, "barrier_definition": "The bulk's HSE06 conduction edge, lined up on the electrostatic potential at the slab's middle atoms, less the slab's r²SCAN+rVV10 Fermi level. The range is the span of those atoms' line-ups. That span is between single sites of a thin, relaxed slab, and isn't the mean's error. In 173 test designs the innermost atoms alone moved the mean by at most about 0.25 eV.", "bulk_HSE06_and_r2SCAN_edges_seconds_on_16_CPUs": 9, "crystals": ["CuZn is indexed in Pm-3m, with a = 2.906 Å, as DFT relaxed it. It started from the Crystallography Open Database's entry 9008814, which PET-MAD relaxed first."], "structure_relaxed_by_PET_MAD": {"cell_angstrom": [[3.077, 8.703, 0.0], [-9.231, 4.352, 0.0], [0.0, 0.0, 27.004]], "elements": ["C", "C", "C", "C", "C", "C", "C", "Si", "Si", "Si", "Si", "Si", "Si", "Si", "C", "C", "C", "C", "C", "C", "C", "Si", "Si", "Si", "Si", "Si", "Si", "Si", "C", "C", "C", "C", "C", "C", "C", "Si", "Si", "Si", "Si", "Si", "Si", "Si", "C", "C", "C", "C", "C", "C", "C", "Si", "Si", "Si", "Si", "Si", "Si", "Si", "C", "C", "C", "C", "C", "C", "C", "Si", "Si", "Si", "Si", "Si", "Si", "Si", "C", "C", "C", "C", "C", "C", "C", "Si", "Si", "Si", "Si", "Si", "Si", "Si", "Zn", "Zn", "Zn", "Zn", "Zn", "Zn", "Zn", "Zn", "Cu", "Cu", "Cu", "Cu", "Cu", "Cu", "Cu", "Cu", "Zn", "Zn", "Zn", "Zn", "Zn", "Zn", "Zn", "Zn", "Cu", "Cu", "Cu", "Cu", "Cu", "Cu", "Cu", "Cu", "Zn", "Zn", "Zn", "Zn", "Zn", "Zn", "Zn", "Zn", "Cu", "Cu", "Cu", "Cu", "Cu", "Cu", "Cu", "Cu", "Zn", "Zn", "Zn", "Zn", "Zn", "Zn", "Zn", "Zn", "Cu", "Cu", "Cu", "Cu", "Cu", "Cu", "Cu", "Cu"], "positions_angstrom": [[-4.609, 7.654, 5.5], [-4.609, 12.006, 5.5], [-1.532, 7.654, 5.5], [-4.609, 3.303, 5.5], [-7.686, 7.654, 5.5], [1.545, 7.654, 5.5], [-1.532, 3.303, 5.5], [-6.147, 4.153, 5.724], [-6.147, 8.504, 5.724], [-3.07, 4.153, 5.724], [-3.07, 8.504, 5.724], [-6.147, 12.856, 5.724], [0.007, 4.153, 5.724], [0.007, 8.504, 5.724], [-6.15, 5.474, 7.006], [-6.15, 9.826, 7.006], [-3.073, 5.474, 7.006], [-3.073, 9.826, 7.006], [0.004, 1.123, 7.006], [0.004, 5.474, 7.006], [0.004, 9.826, 7.006], [-4.612, 6.537, 6.974], [-4.612, 10.889, 6.974], [-1.535, 6.537, 6.974], [-4.612, 2.186, 6.974], [-7.689, 6.537, 6.974], [1.542, 6.537, 6.974], [-1.535, 2.186, 6.974], [-4.616, 7.615, 8.569], [-4.616, 11.967, 8.569], [-1.539, 7.615, 8.569], [-4.616, 3.264, 8.569], [-7.693, 7.615, 8.569], [1.538, 7.615, 8.569], [-1.539, 3.264, 8.569], [-6.154, 4.352, 8.569], [-6.154, 8.703, 8.569], [-3.077, 4.352, 8.569], [-3.077, 8.703, 8.569], [0.0, 0.0, 8.569], [-0.0, 4.352, 8.569], [-0.0, 8.703, 8.569], [-6.157, 5.44, 10.108], [-6.151, 9.794, 10.105], [-3.079, 5.435, 10.111], [-3.079, 9.792, 10.109], [-0.001, 1.084, 10.113], [0.002, 5.442, 10.11], [0.002, 9.794, 10.09], [-4.617, 6.52, 10.093], [-4.616, 10.878, 10.097], [-1.539, 6.524, 10.103], [-4.616, 2.171, 10.097], [-7.694, 6.527, 10.103], [1.541, 6.528, 10.11], [-1.536, 2.17, 10.092], [-4.616, 7.617, 11.628], [-4.615, 11.98, 11.637], [-1.54, 7.637, 11.626], [-4.624, 3.267, 11.643], [-7.684, 7.638, 11.644], [1.532, 7.62, 11.663], [-1.533, 3.271, 11.63], [-6.156, 4.344, 11.661], [-6.148, 8.709, 11.668], [-3.079, 4.336, 11.664], [-3.077, 8.69, 11.66], [-0.0, -0.01, 11.679], [-0.0, 4.357, 11.669], [0.0, 8.7, 11.635], [-6.145, 5.413, 13.197], [-6.153, 9.805, 13.164], [-3.051, 5.448, 13.17], [-3.105, 9.757, 13.181], [0.032, 1.112, 13.17], [-0.054, 5.466, 13.169], [-0.004, 9.804, 13.11], [-4.618, 6.461, 13.09], [-4.613, 10.824, 13.099], [-1.56, 6.568, 13.159], [-1.56, 10.805, 13.116], [-7.672, 6.495, 13.115], [1.549, 6.486, 13.187], [-1.538, 2.113, 13.105], [-0.045, 8.85, 14.906], [-0.559, 11.666, 15.304], [-4.744, 11.2, 15.486], [-0.527, 14.182, 15.245], [-5.466, 13.535, 15.047], [-1.101, 17.026, 14.858], [3.882, 12.108, 15.252], [3.181, 14.673, 15.295], [1.967, 7.545, 15.345], [1.786, 10.69, 15.467], [-2.502, 10.025, 15.251], [1.592, 12.905, 14.392], [-2.84, 12.743, 14.751], [1.154, 16.116, 15.38], [-3.041, 15.403, 15.061], [-3.347, 18.026, 15.138], [1.703, 9.098, 17.33], [1.284, 11.895, 17.42], [-2.883, 11.326, 17.334], [1.036, 14.528, 17.324], [-3.284, 13.974, 17.182], [0.582, 17.278, 17.398], [-3.606, 16.647, 17.286], [-3.957, 19.328, 17.37], [2.929, 16.176, 17.284], [-0.586, 10.118, 17.227], [-1.694, 18.246, 17.268], [-1.002, 12.974, 17.378], [-5.281, 12.457, 17.417], [-1.317, 15.606, 17.163], [-5.621, 15.057, 17.333], [3.307, 13.38, 17.362], [0.015, 8.881, 19.449], [-0.369, 11.601, 19.449], [-4.6, 11.057, 19.449], [-0.754, 14.321, 19.449], [-4.985, 13.777, 19.449], [-1.139, 17.041, 19.449], [3.862, 12.145, 19.449], [3.477, 14.865, 19.449], [2.323, 7.793, 19.449], [1.938, 10.513, 19.449], [-2.293, 9.969, 19.449], [1.554, 13.233, 19.449], [-2.677, 12.689, 19.449], [1.169, 15.953, 19.449], [-3.062, 15.409, 19.449], [-3.446, 18.128, 19.449], [2.131, 9.153, 21.504], [1.746, 11.873, 21.504], [-2.485, 11.329, 21.504], [1.361, 14.593, 21.504], [-2.87, 14.049, 21.504], [0.977, 17.313, 21.504], [-3.254, 16.769, 21.504], [-3.639, 19.488, 21.504], [3.285, 16.225, 21.504], [-0.177, 10.241, 21.504], [-1.331, 18.4, 21.504], [-0.562, 12.961, 21.504], [-4.793, 12.417, 21.504], [-0.946, 15.681, 21.504], [-5.177, 15.137, 21.504], [3.669, 13.505, 21.504]]}, "structure_relaxed_by_DFT": {"cell_angstrom": [[3.077, 8.703, 0.0], [-9.231, 4.352, 0.0], [0.0, 0.0, 27.004]], "elements": ["C", "C", "C", "C", "C", "C", "C", "Si", "Si", "Si", "Si", "Si", "Si", "Si", "C", "C", "C", "C", "C", "C", "C", "Si", "Si", "Si", "Si", "Si", "Si", "Si", "C", "C", "C", "C", "C", "C", "C", "Si", "Si", "Si", "Si", "Si", "Si", "Si", "C", "C", "C", "C", "C", "C", "C", "Si", "Si", "Si", "Si", "Si", "Si", "Si", "C", "C", "C", "C", "C", "C", "C", "Si", "Si", "Si", "Si", "Si", "Si", "Si", "C", "C", "C", "C", "C", "C", "C", "Si", "Si", "Si", "Si", "Si", "Si", "Si", "Zn", "Zn", "Zn", "Zn", "Zn", "Zn", "Zn", "Zn", "Cu", "Cu", "Cu", "Cu", "Cu", "Cu", "Cu", "Cu", "Zn", "Zn", "Zn", "Zn", "Zn", "Zn", "Zn", "Zn", "Cu", "Cu", "Cu", "Cu", "Cu", "Cu", "Cu", "Cu", "Zn", "Zn", "Zn", "Zn", "Zn", "Zn", "Zn", "Zn", "Cu", "Cu", "Cu", "Cu", "Cu", "Cu", "Cu", "Cu", "Zn", "Zn", "Zn", "Zn", "Zn", "Zn", "Zn", "Zn", "Cu", "Cu", "Cu", "Cu", "Cu", "Cu", "Cu", "Cu"], "positions_angstrom": [[-4.609, 7.654, 5.5], [-4.609, 12.006, 5.5], [-1.532, 7.654, 5.5], [-4.609, 3.303, 5.5], [-7.686, 7.654, 5.5], [1.545, 7.654, 5.5], [-1.532, 3.303, 5.5], [-6.147, 4.153, 5.724], [-6.147, 8.504, 5.724], [-3.07, 4.153, 5.724], [-3.07, 8.504, 5.724], [-6.147, 12.856, 5.724], [0.007, 4.153, 5.724], [0.007, 8.504, 5.724], [-6.15, 5.474, 7.006], [-6.15, 9.826, 7.006], [-3.073, 5.474, 7.006], [-3.073, 9.826, 7.006], [0.004, 1.123, 7.006], [0.004, 5.474, 7.006], [0.004, 9.826, 7.006], [-4.612, 6.537, 6.974], [-4.612, 10.889, 6.974], [-1.535, 6.537, 6.974], [-4.612, 2.186, 6.974], [-7.689, 6.537, 6.974], [1.542, 6.537, 6.974], [-1.535, 2.186, 6.974], [-4.616, 7.615, 8.569], [-4.616, 11.967, 8.569], [-1.539, 7.615, 8.569], [-4.616, 3.264, 8.569], [-7.693, 7.615, 8.569], [1.538, 7.615, 8.569], [-1.539, 3.264, 8.569], [-6.154, 4.352, 8.569], [-6.154, 8.703, 8.569], [-3.077, 4.352, 8.569], [-3.077, 8.703, 8.569], [0.0, 0.0, 8.569], [0.0, 4.352, 8.569], [0.0, 8.703, 8.569], [-6.153, 5.448, 10.108], [-6.147, 9.8, 10.101], [-3.074, 5.444, 10.104], [-3.077, 9.8, 10.105], [0.002, 1.092, 10.108], [0.006, 5.448, 10.105], [0.003, 9.801, 10.087], [-4.613, 6.526, 10.091], [-4.612, 10.886, 10.097], [-1.534, 6.531, 10.102], [-4.614, 2.18, 10.096], [-7.692, 6.533, 10.1], [1.544, 6.533, 10.108], [-1.534, 2.176, 10.09], [-4.606, 7.625, 11.623], [-4.61, 11.99, 11.633], [-1.531, 7.642, 11.623], [-4.617, 3.284, 11.631], [-7.678, 7.646, 11.631], [1.537, 7.627, 11.651], [-1.527, 3.278, 11.617], [-6.152, 4.352, 11.659], [-6.142, 8.713, 11.657], [-3.071, 4.346, 11.653], [-3.064, 8.698, 11.657], [0.003, -0.003, 11.67], [0.004, 4.36, 11.66], [0.006, 8.704, 11.629], [-6.139, 5.439, 13.187], [-6.142, 9.818, 13.145], [-3.04, 5.45, 13.164], [-3.08, 9.792, 13.149], [0.033, 1.119, 13.159], [-0.039, 5.473, 13.149], [0.011, 9.819, 13.099], [-4.598, 6.479, 13.092], [-4.599, 10.836, 13.097], [-1.546, 6.57, 13.159], [-1.544, 10.831, 13.106], [-7.682, 6.51, 13.101], [1.558, 6.5, 13.18], [-1.528, 2.14, 13.112], [-0.082, 8.863, 14.897], [-0.657, 11.653, 15.309], [-4.786, 11.183, 15.447], [-0.587, 14.186, 15.232], [-5.448, 13.578, 15.064], [-1.182, 16.951, 14.96], [3.82, 12.115, 15.213], [3.191, 14.679, 15.25], [1.956, 7.582, 15.303], [1.733, 10.665, 15.446], [-2.552, 9.947, 15.19], [1.504, 12.912, 14.459], [-2.895, 12.77, 14.782], [1.148, 16.097, 15.342], [-3.135, 15.341, 15.047], [-3.382, 17.995, 15.091], [1.692, 9.096, 17.303], [1.26, 11.915, 17.359], [-2.888, 11.335, 17.255], [1.016, 14.534, 17.279], [-3.309, 13.985, 17.178], [0.579, 17.285, 17.35], [-3.626, 16.657, 17.242], [-3.968, 19.318, 17.307], [2.923, 16.171, 17.243], [-0.587, 10.113, 17.194], [-1.7, 18.253, 17.237], [-1.027, 12.989, 17.356], [-5.301, 12.447, 17.369], [-1.337, 15.609, 17.152], [-5.648, 15.068, 17.287], [3.278, 13.397, 17.32], [0.023, 8.885, 19.39], [-0.361, 11.605, 19.39], [-4.592, 11.061, 19.39], [-0.746, 14.325, 19.39], [-4.977, 13.781, 19.39], [-1.131, 17.045, 19.39], [3.87, 12.149, 19.39], [3.485, 14.869, 19.39], [2.331, 7.797, 19.39], [1.946, 10.517, 19.39], [-2.285, 9.973, 19.39], [1.562, 13.237, 19.39], [-2.669, 12.693, 19.39], [1.177, 15.957, 19.39], [-3.054, 15.413, 19.39], [-3.438, 18.132, 19.39], [2.139, 9.157, 21.445], [1.754, 11.877, 21.445], [-2.477, 11.333, 21.445], [1.369, 14.597, 21.445], [-2.862, 14.053, 21.445], [0.985, 17.317, 21.445], [-3.246, 16.773, 21.445], [-3.631, 19.492, 21.445], [3.293, 16.229, 21.445], [-0.169, 10.245, 21.445], [-1.323, 18.404, 21.445], [-0.554, 12.965, 21.445], [-4.785, 12.421, 21.445], [-0.938, 15.685, 21.445], [-5.169, 15.141, 21.445], [3.677, 13.509, 21.445]]}, "run_times": ["search of a film's placings with PET-MAD (148 atoms): 171 s on 16 vCPUs (AMD EPYC).", "r²SCAN+rVV10 relaxation of a slab, 5 runs (64 to 148 atoms): 101 to 477 s each on 16 vCPUs (AMD EPYC, Intel Xeon).", "r²SCAN+rVV10 levels of a slab (148 atoms): 175 s on 16 vCPUs (AMD EPYC)."]}